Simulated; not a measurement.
{"fragment": "Zr(CH3)Cp2", "formula": "ZrC11H13", "abbreviations": {"Cp": "cyclopentadienyl, C5H5"}, "face": "D0₂₃-ZrAl₃(110)", "about": "Part of a network of reactions for the thermal atomic layer deposition of ZrAl3 on itself. The slab was cut from the crystal at rev-vdW-DF2's lattice (a = 4.007, c = 17.296 Å), and is 8.6 Å thick, with its lowest 57% of atoms held and Al outermost. In rev-vdW-DF2 it had the lowest surface energy of 26 endings of 5 low-index faces that aren't polar, each in its smallest cell, at chemical potentials midway between those of the film's equilibria with its two neighbouring solids. In rev-vdW-DF2's tests of this slab with Cl, CO and an adatom, a finer k-mesh than the energies' moved an energy of adsorption by up to 0.03 eV (1.9%), a wider cell (where the site was the same) by 0.01 eV (0.7%), and more held layers by 0.05 eV (3.6%), where the percentages are of those energies' mean size. The film is taken to be this form of the crystal, though it may grow in another, or be amorphous.", "method": "Plane-wave PAW DFT. rev-vdW-DF2 made the structures and vibrations, from starts that learned potentials proposed, and r²SCAN+rVV10, optB88-vdW and RPBE are single points on those structures. optB88-vdW is close kin to rev-vdW-DF2, so their agreement shows little, and RPBE has no dispersion, so it binds large fragments too weakly. A star marks what is adsorbed. Each fragment is alone in its cell on a clean face, where a film that grows is crowded and rough. Energies are electronic, with no zero-point energy unless they say so. The slab is Al110Zr30, with its lowest 80 atoms held, in a cell of 2.45 nm² by 27.5 Å, with a dipole correction. Its k-mesh is 2×2 shifted for structures and 2×2 shifted for energies, which are extrapolated from a Gaussian smearing of 0.2 eV. Each energy had a search for lower electronic states. rev-vdW-DF2's also tested for a magnet, and the other methods have spin only where it found one. Free molecules and solids were relaxed in rev-vdW-DF2 too, in cells and meshes of their own, and each method has one cutoff for them and the slab. Atoms count as bonded within 1.22 times the sum of their covalent radii plus 0.1 Å, and hollows of different stacking aren't told apart. Wavenumbers are with the slab held still, so by the reduced mass the stretch of a bond to one of its atoms is too low, by up to about half where that atom is much the lighter.", "search": "The learned potential PET-MAD relaxed 112 starts, which were made by docking it at random sites. It then tried 96 changes to the lowest. Another learned potential relaxed 144 more starts. DFT relaxed 4 of the proposed structures.", "known_errors": ["Against 9 binding energies of H, O and small molecules on Ru, Rh and Ir, derived from measurements, the mean absolute error was 0.33 eV (29% of the mean size) in rev-vdW-DF2, 0.49 (43%) in r²SCAN+rVV10, 0.33 (29%) in optB88-vdW and 0.29 (25%) in RPBE. In rev-vdW-DF2, all of them were too strong. RPBE's error is mostly that of NH₃ and two alkanes, which it binds too weakly or not at all. In rev-vdW-DF2, 7 differences between them of over 0.2 eV (0.61 on average) were 25% off, and 100% had the right sign. So rev-vdW-DF2 missed our pass mark (0.2 eV and 25%, with differences under 50% off and 85% right in sign). Trends between faces are barely tested. No measured case had a halogen, a precursor or a large ligand, or was on Mo or a compound.", "In all 26 whole reactions that were checked against tabulated enthalpies (of metal halides, carbonyls and RuO₄), all four methods put the way from the gaseous precursor to the film too far uphill, by a mean 1.6 to 1.9 eV a molecule (47% to 57% of the mean size). Their spread doesn't show this error, and how it's shared among the steps is unknown.", "A random 75 early fragments were searched again, about three times as hard and from another seed. In rev-vdW-DF2 that found a state over 0.1 eV lower (3% of a mean formation energy) in 6 of them, by at most 0.8 eV. The larger ones among them had had about 50 to 65 starts on PET-MAD, where later ones have 112."], "first_starts_that_became_something_else_on_PET-MAD": {"Zr(cyclo[CCHCHCHCH])(CH3)(Cp)* + H*": 2, "Zr(cyclo[CH2CHCHCHCHCH])(Cp)* + H*": 1, "Zr(CH3)(Cp)* + (Cp)*": 1}, "formation_energy_eV": {"reaction": "Zr(solid) + 11 CH4(g) → Zr(CH3)Cp2* + 15.5 H2(g)", "rev-vdW-DF2": 9.05, "r²SCAN+rVV10": 10.29, "optB88-vdW": 8.88, "RPBE": 11.79, "range": "2.91 eV, 29% of their mean size (1.41 eV without RPBE)", "signs": "agree"}, "in_rev-vdW-DF2": {"bonded": "Zr to 2 Al; C to 1 Al", "bonds_to_the_slab_Å": {"Zr1–Al(s)": [2.93, 3.2], "C2–Al(s)": [2.2]}, "own_bonds_Å": {"Zr1–C2": 2.44, "Zr1–H5": 2.11, "Zr1–C6": 2.5, "Zr1–C8": 2.51, "C6–C8": 1.42, "Zr1–C10": 2.52, "C8–C10": 1.42, "Zr1–C12": 2.49, "C10–C12": 1.42, "Zr1–C14": 2.5, "C6–C14": 1.42, "C12–C14": 1.43, "Zr1–C16": 2.49, "Zr1–C18": 2.53, "C16–C18": 1.42, "Zr1–C20": 2.51, "C18–C20": 1.41, "Zr1–C22": 2.5, "C20–C22": 1.43, "Zr1–C24": 2.48, "C16–C24": 1.43, "C22–C24": 1.42}, "bader_charge_e": -0.18, "bader_charges_e": {"Zr1": 1.63, "C2": -0.72, "C6": -0.16, "C8": -0.14, "C10": -0.14, "C12": -0.17, "C14": -0.17, "C16": -0.16, "C18": -0.13, "C20": -0.17, "C22": -0.17, "C24": -0.15}, "work_function_eV": {"clean": 4.21, "with_it": 3.59}, "largest_move_of_a_slab_atom_Å": 0.27, "wavenumbers_cm-1": "40 43 46 51 53 84 87 131 152 163 249 265 280 295 318 328 345 352 378 589 599 600 604 608 681 772 773 786 789 796 804 825 826 830 833 870 874 885 890 995 997 1002 1004 1045 1047 1048 1054 1116 1116 1243 1244 1257 1310 1347 1351 1359 1363 1417 1419 1420 1422 1428 2562 2957 3022 3088 3098 3113 3123 3127 3129 3133 3140 3146 3151", "poses_and_their_eV_above_it_on_the_structures_mesh": [["Zr to 2 Al; C to 1 Al", 0.0], ["Zr to 2 Al; C to 1 Al", 0.14], ["Zr to 4 Al and 1 Zr; C to 1 Al (×3)", 0.51], ["Zr to 4 Al and 1 Zr; C to 1 Al (×5)", 0.68]], "structure_Å": "Zr1 0.00 0.00 2.92; C2 -1.97 1.35 2.39; H3 -3.01 1.00 2.36; H4 -1.96 2.45 2.32; H5 -1.68 1.16 3.47; C6 2.27 0.43 3.86; H7 2.94 -0.41 4.04; C8 1.35 0.98 4.80; H9 1.18 0.64 5.81; C10 0.69 2.07 4.17; H11 -0.07 2.70 4.62; C12 1.19 2.19 2.84; H13 0.88 2.92 2.10; C14 2.19 1.18 2.66; H15 2.81 1.05 1.78; C16 -0.76 -1.48 4.77; H17 -0.81 -1.10 5.78; C18 -1.82 -1.50 3.83; H19 -2.82 -1.09 3.98; C20 -1.35 -2.10 2.64; H21 -1.92 -2.24 1.72; C22 0.01 -2.50 2.84; H23 0.62 -3.04 2.13; C24 0.37 -2.11 4.16; H25 1.33 -2.29 4.64; Al(s) 0.93 -0.59 0.20; Al(s) -1.53 0.93 0.27"}, "run_times": ["a search for a fragment's poses with the learned potential PET-MAD (165 atoms): 2,291 s on 16 vCPUs (AMD EPYC).", "relaxations with a learned potential, and not DFT (165 atoms): 33 s on one shared H100.", "rev-vdW-DF2 relaxation of a slab, 5 runs (140 to 165 atoms): 65 to 937 s each on 16 vCPUs (AMD EPYC, Intel Xeon).", "rev-vdW-DF2 single point on a slab, with a search for lower electronic states, 3 runs (140 to 165 atoms): 54 to 711 s each on 16 vCPUs (AMD EPYC).", "r²SCAN+rVV10 single point on a slab, with a search for lower electronic states, 2 runs (140 to 165 atoms): 318 to 431 s each on 16 vCPUs (Intel Xeon).", "optB88-vdW single point on a slab, with a search for lower electronic states, 2 runs (140 to 165 atoms): 57 to 87 s each on 16 vCPUs (AMD EPYC, Intel Xeon).", "RPBE single point on a slab, with a search for lower electronic states, 2 runs (140 to 165 atoms): 33 to 80 s each on 16 vCPUs (AMD EPYC, Intel Xeon).", "rev-vdW-DF2 force constants of an adsorbate by finite differences in the DFT code, 5 runs (165 atoms): 1,233 to 1,841 s each on 16 vCPUs (Intel Xeon)."]}